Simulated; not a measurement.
{"molecule": "MoF4(NH2)", "what": "How amidotetrafluoromolybdenum ionises, takes up an electron and breaks into ions, in the gas", "formula": "H2F4MoN", "ligands": {"NH2": "amido"}, "about": "Each species is calculated as one molecule in vacuum, in its lowest form found. Molecules are chosen to fill series, and some have never been made.", "series": ["The ions of MF4(NH2), in the gas", "The ions of MoF4X, in the gas", "The ions of MoFₙ(NH2), in the gas", "Ions by the loss of F from MF4(NH2), in the gas", "Ions by the loss of F from MoF4X, in the gas", "Ions by the loss of F from MoFₙ(NH2), in the gas", "Ions by the loss of NH2 from MF4(NH2), in the gas", "Ions by the loss of X from MoF4X, in the gas", "Ions by the loss of NH2 from MoFₙ(NH2), in the gas"], "method": {"program": "PySCF 2.15.1, with density fitting. Our own code converges most of its orbitals, by direct minimisation, moves the atoms, and does some of its sums in a faster order.", "structures": "Relaxed in ωB97X-D3(BJ) and def2-TZVP (def2-SVP on C and H past 12 atoms), with core potentials beyond Kr, and with diffuse s and p functions for an anion. Differences of its forces gave the harmonic vibrations. Hirshfeld's charges and spins rest on spherical, spin-restricted Hartree–Fock atoms in their ground configurations, with fractional fillings.", "search": "A neutral's shapes, conformers and spins were searched with the learned potential OrbMol-v2, and then with DFT. Each ion was relaxed in its likely spins, first in def2-SVP, from the neutral's structure, from forms that the potential proposed and, with up to 8 atoms, from stretched and bent ones. It's the lowest form that any start reached, even if its bonds changed. Other isomers weren't searched for, and may lie lower.", "energies": "Differences of single points on those structures, with all electrons and scalar relativity (X2C), in x2c-TZVPPall with diffuse s, p and d functions (on H, x2c-TZVPall with a diffuse s). Each electronic state is the lowest found in ωB97X-D3(BJ), and the other methods start from it. Open shells are unrestricted, and so is a singlet where that was found to lower it. The main method is ωB97M-V, whose VV10 term is added after convergence, and B2GP-PLYP is a double hybrid. Each species has the spin that is lowest in ωB97M-V, unless all three other functionals put another lower. PBE0, and r²SCAN more so, tend to spread a hole or an extra electron too widely, which makes such ions too stable. An anion counts only if it holds its electron, in ωB97M-V and at its own structure, since the energy of one that doesn't depends on the basis.", "CCSD(T)": "On BHandHLYP's determinant of the same state, in x2c-QZVPPall with diffuse s to f functions (on H, x2c-TZVPPall with diffuse s and p). The empty orbitals are cut to the natural ones with fillings over about 10⁻⁴, and MP2 adds the rest. The valence is correlated, with the outer core of groups 1 to 12 and the filled d shell of groups 13 and 14. It isn't extrapolated to a complete basis.", "shared_terms": "Every method's value includes the same spin–orbit shift, from two-component X2C with Boettger's screening, in a split-valence basis, with 30% exact and 70% non-collinear Slater exchange, whose spin part is scaled where a transition metal's spin would otherwise change. In tests that scaling itself lowered a state by up to 0.14 eV (2% of an ionisation energy), and which states had it isn't recorded. The shift can also miss much of a degenerate level's lowering, which matters most in small radicals of heavy metals. Adiabatic values and thresholds are for 0 K, with the same unscaled zero-point energies. Vertical ones have none. An affinity is positive where the anion lies below the neutral.", "neutrals_whose_search_was_refined_in_PBE0-D3(BJ)_in_dft": ["MoF4(NH2)", "MoF3(NH2)", "MoF4", "NH2"]}, "checks_against_measurements": ["On 24 measured vertical ionisation energies of transition metals' compounds (d⁰ and d¹⁰ halides and oxides, metallocenes and two carbonyls), ωB97M-V is off by a mean of 0.22 eV (2.3%), which passes the limit of 5% that was set beforehand, as do its trends. It had no case like this one, so this counts as unchecked.", "On 23 measured adiabatic ionisation energies of transition metals' compounds (small oxides, carbonyls, Cp compounds and three monofluorides), ωB97M-V is off by a mean of 0.22 eV (2.9%), which passes the limit of 5% that was set beforehand, as do its trends. It had no case like this one, so this counts as unchecked.", "On 36 measured adiabatic electron affinities of transition metals' compounds (mostly oxides and carbonyls, with only two halides), ωB97M-V is off by a mean of 0.20 eV (9.8%), which passes the limit of 12% that was set beforehand, as do its trends. It had no case like this one, so this counts as unchecked.", "On 14 measured vertical detachment energies (two thirds of them of metal halides' closed-shell anions), ωB97M-V is off by a mean of 0.13 eV (2.7%), but that is too few to judge. It gave no value for 1 more. Its mean signed error is -2.0%, and its largest is 0.22 eV. Its differences between related molecules are 17% off, and 5 of the 5 that are clearly not zero have the right sign. The other methods' mean errors are PBE0-D3(BJ) 11.1% on 14, r²SCAN-D4 15.0% on 14, B2GP-PLYP-D3(BJ) 5.4% on 14, CCSD(T) 1.2% on 14.", "On 16 measured thresholds of dissociative ionisation (of halomethanes, three hydrides and three carbonyls), ωB97M-V is off by a mean of 0.25 eV (2.1%), which passes the limit of 3% that was set beforehand, as do its trends. It had no case like this one, so this counts as unchecked.", "Vertical affinities and the other thresholds have no check of their own."], "check_of_the_search": "120 of these molecules, of up to 25 atoms, were drawn at random and calculated again from other starts, with twice the search. Of 63 main-group ones, 59 kept their ionisation energies and adiabatic affinity within 0.05 eV (about 0.5% of an ionisation energy), and in 1 a value changed by over 0.2 eV or only one search found the ion. Of 57 with a transition metal, 54 kept their ionisation energies and adiabatic affinity within 0.05 eV (about 0.5% of an ionisation energy), and in none a value changed by over 0.2 eV or only one search found the ion.", "check_in_a_second_code": "Psi4 1.11 repeated ωB97M-V's single points for 56 small molecules drawn at random, from its own first guess and with no search for the electronic state. Of 99 adiabatic ionisation energies and affinities, 88 agree within 0.02 eV (about 0.2% of an ionisation energy, or 1% of an affinity), and 9 differ by over 0.1 eV. In 8 of those Psi4's total energies are the higher, as they would be if it stopped in a higher state. The median difference is 0.3 meV. ", "doubts": ["Some of these results are doubtful; see the notes after them."], "ionisation": {"vertical_ionisation_energy": {"eV": {"ωB97M-V": 9.93, "PBE0-D3(BJ)": 9.78, "r²SCAN-D4": 9.31, "B2GP-PLYP-D3(BJ)": 9.55, "CCSD(T)": 9.72}, "agreement": "They agree on its sign, and span 0.62 eV (6% of ωB97M-V's).", "of_which_eV": {"spin–orbit": 0.0}}, "adiabatic_ionisation_energy": {"eV": {"ωB97M-V": 9.58, "PBE0-D3(BJ)": 9.43, "r²SCAN-D4": 9.1, "B2GP-PLYP-D3(BJ)": 9.33, "CCSD(T)": 9.45}, "agreement": "They agree on its sign, and span 0.48 eV (5% of ωB97M-V's).", "of_which_eV": {"zero-point": 0.03, "spin–orbit": 0.0}}, "the_ion's_relaxation_from_the_neutral's_structure_in_ωB97M-V_eV": -0.38, "the_orbital_that_is_emptied_in_ωB97M-V": {"percent_on": {"Mo 4d": 68, "F 2p": 24, "beyond the free atoms' filled and partly filled shells": 5}, "rms_radius_Å": 1.3, "without_that_electron_it_is_a": "singlet"}}, "attachment": {"vertical_electron_affinity": {"eV": {"ωB97M-V": 1.91, "PBE0-D3(BJ)": 1.8, "r²SCAN-D4": 1.46, "B2GP-PLYP-D3(BJ)": 1.79, "CCSD(T)": 1.91}, "agreement": "They agree on its sign, and span 0.45 eV (24% of ωB97M-V's).", "of_which_eV": {"spin–orbit": 0.0}}, "adiabatic_electron_affinity": {"eV": {"ωB97M-V": 2.59, "PBE0-D3(BJ)": 2.4, "r²SCAN-D4": 2.16, "B2GP-PLYP-D3(BJ)": 2.45, "CCSD(T)": 2.56}, "agreement": "They agree on its sign, and span 0.43 eV (17% of ωB97M-V's).", "of_which_eV": {"zero-point": 0.06, "spin–orbit": 0.0}}, "anion's_vertical_detachment_energy": {"eV": {"ωB97M-V": 3.17, "PBE0-D3(BJ)": 3.01, "r²SCAN-D4": 2.61, "B2GP-PLYP-D3(BJ)": 2.97, "CCSD(T)": 3.1}, "agreement": "They agree on its sign, and span 0.56 eV (18% of ωB97M-V's).", "of_which_eV": {"spin–orbit": 0.0}}, "the_ion's_relaxation_from_the_neutral's_structure_in_ωB97M-V_eV": -0.61, "the_extra_electron's_orbital_in_the_relaxed_anion_in_ωB97M-V": {"percent_on": {"Mo 4d": 70, "F 2p": 24, "beyond the free atoms' filled and partly filled shells": 6}, "rms_radius_Å": 1.3, "without_that_electron_it_is_a": "doublet"}}, "breaking": {"a_threshold_is": "The least energy that an electron has to bring, for two parts at rest in their lowest forms. An ion can appear later than that, since no barrier or rate of breaking is calculated, and attachment happens only at the molecule's resonances, which aren't calculated either. A negative threshold means that the step gives out energy. To break a bond into neutrals or an ion pair, an electron usually has to excite the molecule first, which can take several eV more than the energy given. Only the breaks that are listed were calculated, and another, such as one within a ligand or the loss of H2 or HX, may need less.", "breaks": [{"parts": [{"species": "MoF3(NH2)", "name": "amidotrifluoromolybdenum", "spins": {"MoF3(NH2)": "triplet", "MoF3(NH2)⁺": "doublet", "MoF3(NH2)⁻": "quartet"}, "in_ωB97M-V_eV": {"adiabatic ionisation energy": 8.23, "adiabatic electron affinity": 1.6}}, {"species": "F", "name": "fluorine atom", "spins": {"F": "doublet", "F⁺": "triplet", "F⁻": "singlet"}, "in_ωB97M-V_eV": {"adiabatic ionisation energy": 17.43, "adiabatic electron affinity": 3.34}}], "thresholds": [{"bond dissociation energy at 0 K": "MoF4(NH2) → MoF3(NH2) + F", "eV": {"ωB97M-V": 4.54, "PBE0-D3(BJ)": 4.52, "r²SCAN-D4": 4.91, "B2GP-PLYP-D3(BJ)": 4.65, "CCSD(T)": 4.65}, "agreement": "They agree on its sign, and span 0.39 eV (9% of ωB97M-V's).", "of_which_eV": {"zero-point": -0.12, "spin–orbit": 0.0}}, {"dissociative ionisation": "e⁻ + MoF4(NH2) → MoF3(NH2)⁺ + F + 2 e⁻", "eV": {"ωB97M-V": 12.78, "PBE0-D3(BJ)": 12.63, "r²SCAN-D4": 12.8, "B2GP-PLYP-D3(BJ)": 12.74, "CCSD(T)": 12.79}, "agreement": "They agree on its sign, and span 0.17 eV (1% of ωB97M-V's).", "of_which_eV": {"zero-point": -0.08, "spin–orbit": 0.0}, "dissociation_energy_of_MoF4(NH2)⁺_into_these_in_ωB97M-V_eV": 3.2}, {"dissociative ionisation": "e⁻ + MoF4(NH2) → MoF3(NH2) + F⁺ + 2 e⁻", "eV": {"ωB97M-V": 21.97, "PBE0-D3(BJ)": 21.95, "r²SCAN-D4": 22.43, "B2GP-PLYP-D3(BJ)": 22.02, "CCSD(T)": 21.98}, "agreement": "They agree on its sign, and span 0.48 eV (2% of ωB97M-V's).", "of_which_eV": {"zero-point": -0.12, "spin–orbit": 0.0}, "dissociation_energy_of_MoF4(NH2)⁺_into_these_in_ωB97M-V_eV": 12.4}, {"dissociative attachment": "e⁻ + MoF4(NH2) → MoF3(NH2)⁻ + F", "eV": {"ωB97M-V": 2.94, "PBE0-D3(BJ)": 3.04, "r²SCAN-D4": 3.5, "B2GP-PLYP-D3(BJ)": 3.09, "CCSD(T)": 2.98}, "agreement": "They agree on its sign, and span 0.56 eV (19% of ωB97M-V's).", "of_which_eV": {"zero-point": -0.16, "spin–orbit": 0.0}, "dissociation_energy_of_MoF4(NH2)⁻_into_these_in_ωB97M-V_eV": 5.53}, {"dissociative attachment": "e⁻ + MoF4(NH2) → MoF3(NH2) + F⁻", "eV": {"ωB97M-V": 1.21, "PBE0-D3(BJ)": 1.3, "r²SCAN-D4": 1.62, "B2GP-PLYP-D3(BJ)": 1.29, "CCSD(T)": 1.31}, "agreement": "They agree on its sign, and span 0.41 eV (34% of ωB97M-V's).", "of_which_eV": {"zero-point": -0.12, "spin–orbit": 0.0}, "dissociation_energy_of_MoF4(NH2)⁻_into_these_in_ωB97M-V_eV": 3.8}, {"ion pair": "e⁻ + MoF4(NH2) → MoF3(NH2)⁺ + F⁻ + e⁻", "eV": {"ωB97M-V": 9.44, "PBE0-D3(BJ)": 9.41, "r²SCAN-D4": 9.51, "B2GP-PLYP-D3(BJ)": 9.38, "CCSD(T)": 9.44}, "agreement": "They agree on its sign, and span 0.13 eV (1% of ωB97M-V's).", "of_which_eV": {"zero-point": -0.08, "spin–orbit": 0.0}}]}, {"parts": [{"species": "MoF4", "name": "molybdenum tetrafluoride", "spins": {"MoF4": "triplet", "MoF4⁺": "doublet", "MoF4⁻": "quartet"}, "in_ωB97M-V_eV": {"adiabatic ionisation energy": 9.56, "adiabatic electron affinity": 2.45}}, {"species": "NH2", "name": "amino radical", "spins": {"NH2": "doublet", "NH2⁺": "triplet", "NH2⁻": "singlet"}, "in_ωB97M-V_eV": {"adiabatic ionisation energy": 11.11, "adiabatic electron affinity": 0.67}}], "thresholds": [{"bond dissociation energy at 0 K": "MoF4(NH2) → MoF4 + NH2", "eV": {"ωB97M-V": 2.93, "PBE0-D3(BJ)": 2.94, "r²SCAN-D4": 3.14, "B2GP-PLYP-D3(BJ)": 3.05, "CCSD(T)": 3.07}, "agreement": "They agree on its sign, and span 0.21 eV (7% of ωB97M-V's).", "of_which_eV": {"zero-point": -0.25, "spin–orbit": 0.0}}, {"dissociative ionisation": "e⁻ + MoF4(NH2) → MoF4⁺ + NH2 + 2 e⁻", "eV": {"ωB97M-V": 12.49, "PBE0-D3(BJ)": 12.42, "r²SCAN-D4": 12.33, "B2GP-PLYP-D3(BJ)": 12.52, "CCSD(T)": 12.6}, "agreement": "They agree on its sign, and span 0.27 eV (2% of ωB97M-V's).", "of_which_eV": {"zero-point": -0.2, "spin–orbit": 0.0}, "dissociation_energy_of_MoF4(NH2)⁺_into_these_in_ωB97M-V_eV": 2.92}, {"dissociative ionisation": "e⁻ + MoF4(NH2) → MoF4 + NH2⁺ + 2 e⁻", "eV": {"ωB97M-V": 14.04, "PBE0-D3(BJ)": 14.04, "r²SCAN-D4": 14.22, "B2GP-PLYP-D3(BJ)": 14.14, "CCSD(T)": 14.2}, "agreement": "They agree on its sign, and span 0.18 eV (1% of ωB97M-V's).", "of_which_eV": {"zero-point": -0.31, "spin–orbit": 0.0}, "dissociation_energy_of_MoF4(NH2)⁺_into_these_in_ωB97M-V_eV": 4.46}, {"dissociative attachment": "e⁻ + MoF4(NH2) → MoF4⁻ + NH2", "eV": {"ωB97M-V": 0.48, "PBE0-D3(BJ)": 0.62, "r²SCAN-D4": 0.92, "B2GP-PLYP-D3(BJ)": 0.66, "CCSD(T)": 0.53}, "agreement": "They agree on its sign, and span 0.44 eV (92% of ωB97M-V's).", "of_which_eV": {"zero-point": -0.26, "spin–orbit": 0.0}, "dissociation_energy_of_MoF4(NH2)⁻_into_these_in_ωB97M-V_eV": 3.07}, {"dissociative attachment": "e⁻ + MoF4(NH2) → MoF4 + NH2⁻", "eV": {"ωB97M-V": 2.26, "PBE0-D3(BJ)": 2.4, "r²SCAN-D4": 2.61, "B2GP-PLYP-D3(BJ)": 2.41, "CCSD(T)": 2.35}, "agreement": "They agree on its sign, and span 0.35 eV (15% of ωB97M-V's).", "of_which_eV": {"zero-point": -0.26, "spin–orbit": 0.0}, "dissociation_energy_of_MoF4(NH2)⁻_into_these_in_ωB97M-V_eV": 4.85}, {"ion pair": "e⁻ + MoF4(NH2) → MoF4⁻ + NH2⁺ + e⁻", "eV": {"ωB97M-V": 11.59, "PBE0-D3(BJ)": 11.71, "r²SCAN-D4": 12.0, "B2GP-PLYP-D3(BJ)": 11.74, "CCSD(T)": 11.66}, "agreement": "They agree on its sign, and span 0.41 eV (4% of ωB97M-V's).", "of_which_eV": {"zero-point": -0.32, "spin–orbit": 0.0}}]}], "notes": ["In ωB97M-V the lowest dissociative ionisation here is e⁻ + MoF4(NH2) → MoF4⁺ + NH2 + 2 e⁻, at 12.49 eV. It's the lowest in the other methods too.", "In ωB97M-V the lowest dissociative attachment here is e⁻ + MoF4(NH2) → MoF4⁻ + NH2, at 0.48 eV. It's the lowest in the other methods too."]}, "structures": [{"species": "MoF4(NH2)", "spin": "doublet", "⟨S²⟩_in_ωB97M-V": 0.75, "in_ωB97X-D3(BJ)": {"parts": [{"part": "Mo", "count": 1, "Hirshfeld_charge_e": 0.99, "Hirshfeld_spin": 0.8}, {"part": "F", "count": 2, "distances_Å": {"Mo–F": 1.823}, "Hirshfeld_charge_e": -0.22, "Hirshfeld_spin": 0.01}, {"part": "F", "count": 2, "distances_Å": {"Mo–F": 1.881}, "Hirshfeld_charge_e": -0.28, "Hirshfeld_spin": 0.08}, {"part": "NH2", "count": 1, "distances_Å": {"Mo–N": 1.859}, "Hirshfeld_charge_e": 0.01, "Hirshfeld_spin": 0.03}], "angles_degrees": {"F–Mo–F": [90, 91, 135, 178], "F–Mo–N": [89, 112, 113]}, "zero_point_energy_eV": 0.975, "harmonic_wavenumbers_cm⁻¹": "138 156 219 222 248 250 273 561 565 621 660 714 727 796 808 1545 3552 3674", "atoms_Å": "Mo 0.000 0.000 0.000; F 0.192 0.443 -1.758; F 1.851 -0.301 0.142; F -1.845 0.354 -0.094; F -0.334 -1.547 0.905; N 0.186 1.467 1.128; H -0.601 2.045 1.393; H 1.080 1.739 1.515"}}, {"species": "MoF4(NH2)⁺", "spin": "singlet", "spins_relaxed": ["singlet", "triplet"], "starts_relaxed": {"by the learned potential": 26, "by DFT": 8}, "in_ωB97X-D3(BJ)": {"parts": [{"part": "Mo", "count": 1, "Hirshfeld_charge_e": 1.27}, {"part": "F", "count": 4, "distances_Å": {"Mo–F": 1.792}, "Hirshfeld_charge_e": -0.11}, {"part": "NH2", "count": 1, "distances_Å": {"Mo–N": 1.846}, "Hirshfeld_charge_e": 0.18}], "angles_degrees": {"F–Mo–F": [93, 126, 169], "F–Mo–N": [84, 117]}, "zero_point_energy_eV": 1.001, "harmonic_wavenumbers_cm⁻¹": "117 145 228 233 245 250 359 501 603 719 778 786 824 856 862 1540 3494 3613", "atoms_Å": "Mo 0.000 0.000 0.000; F 0.806 0.124 -1.596; F -1.505 -0.628 -0.719; F -0.549 -0.360 1.668; F 0.341 1.705 0.394; N 1.325 -1.231 0.367; H 2.041 -1.472 -0.315; H 1.385 -1.710 1.263"}}, {"species": "MoF4(NH2)⁻", "spin": "triplet", "⟨S²⟩_in_ωB97M-V": 2.01, "spins_relaxed": ["singlet", "triplet"], "electronic_energies_of_other_low_spins_over_this_one_eV": {"singlet": {"ωB97M-V": 0.31, "PBE0-D3(BJ)": 0.33, "r²SCAN-D4": 0.37, "B2GP-PLYP-D3(BJ)": 0.36, "note": "This is a mixture of spins (⟨S²⟩ is 0.88 in ωB97M-V), so the pure singlet's gap may differ much. It's probably about twice as large."}}, "starts_relaxed": {"by the learned potential": 44, "by DFT": 15}, "in_ωB97X-D3(BJ)": {"parts": [{"part": "Mo", "count": 1, "Hirshfeld_charge_e": 0.69, "Hirshfeld_spin": 1.67}, {"part": "F", "count": 2, "distances_Å": {"Mo–F": 1.897}, "Hirshfeld_charge_e": -0.34, "Hirshfeld_spin": 0.05}, {"part": "F", "count": 2, "distances_Å": {"Mo–F": 1.994}, "Hirshfeld_charge_e": -0.42, "Hirshfeld_spin": 0.1}, {"part": "NH2", "count": 1, "distances_Å": {"Mo–N": 1.912}, "Hirshfeld_charge_e": -0.18, "Hirshfeld_spin": 0.03}], "angles_degrees": {"F–Mo–F": [91, 123, 177], "F–Mo–N": [89, 118]}, "zero_point_energy_eV": 0.914, "harmonic_wavenumbers_cm⁻¹": "138 156 174 184 210 217 220 396 506 521 562 617 638 714 716 1522 3570 3688", "atoms_Å": "Mo 0.000 0.000 0.000; F -0.876 0.099 -1.680; F -1.204 -1.486 0.564; F -0.519 1.023 1.512; F 1.277 1.428 -0.554; N 1.482 -1.195 0.178; H 2.432 -0.913 -0.013; H 1.371 -2.156 0.465"}}], "notes_on_the_results": {"doubts": ["CCSD(T) is unsure, since its triples move it by 0.69 eV for the vertical ionisation energy (and over 0.6 eV for 3 thresholds)."]}, "run_times": ["ωB97X-D3(BJ) relaxations of a neutral species, with its vibrations, and its single points in four functionals and with spin–orbit coupling, and its ions at that structure, its Hartree–Fock orbitals and its dipole in small fields, in PySCF (8 atoms): 876 s on 8 vCPUs (AMD EPYC).", "CCSD(T) in a quadruple-zeta basis, in PySCF, 6 runs (8 atoms): 229 to 1,885 s each on 32 vCPUs (AMD EPYC, Intel Xeon).", "search over the ions' shapes, conformers and spins, with the learned potential OrbMol-v2, 4 runs (3 to 8 atoms): 16 to 51 s each on 4 vCPUs (AMD EPYC).", "ωB97X-D3(BJ) relaxations of a cation, with its vibrations, and its single points in four functionals and with spin–orbit coupling, in PySCF (8 atoms): 760 s on 8 vCPUs (AMD EPYC).", "ωB97X-D3(BJ) relaxations of an anion, with its vibrations, and its single points in four functionals and with spin–orbit coupling, in PySCF (8 atoms): 1,487 s on 8 vCPUs (AMD EPYC).", "ωB97X-D3(BJ) relaxations of a neutral species, with its vibrations, and its single points in four functionals and with spin–orbit coupling, and its ions at that structure, its Hartree–Fock orbitals and its dipole in small fields, in PySCF, 4 runs (1 to 7 atoms): 14 to 1,303 s each on 4 vCPUs (AMD EPYC).", "CCSD(T) in a quadruple-zeta basis, in PySCF, 12 runs (5 to 7 atoms): 572 to 1,589 s each on 16 vCPUs (AMD EPYC, Intel Xeon).", "ωB97X-D3(BJ) relaxations of a cation, with its vibrations, and its single points in four functionals and with spin–orbit coupling, in PySCF, 4 runs (1 to 7 atoms): 10 to 890 s each on 4 vCPUs (AMD EPYC).", "ωB97X-D3(BJ) relaxations of an anion, with its vibrations, and its single points in four functionals and with spin–orbit coupling, in PySCF, 4 runs (1 to 7 atoms): 13 to 2,577 s each on 4 vCPUs (AMD EPYC).", "CCSD(T) in a quadruple-zeta basis, in PySCF, 6 runs (1 to 3 atoms): 7 to 10 s each on 4 vCPUs (AMD EPYC)."]}